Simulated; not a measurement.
{"formula": "BaMnO3", "space_group": "P6_3/mmc", "property": "electric field gradients and quadrupole couplings", "method": {"name": "r²SCAN+U (U = 1.7 eV on Mn)", "program": "dft", "known_error": "In our tests on 74 crystals, none a known magnet or with a U, 83 quadrupole couplings lay typically 10% from the measured ones, but small ones can be far off, and in four salts with nearly degenerate d orbitals Fe's Mössbauer splittings were mostly 1.6 to 3 times too large."}, "notes": ["The gradients are for atoms at rest. Vzz is the tensor's principal value of largest size. A coupling is the size of eQVzz/h, for the isotope's tabulated quadrupole moment Q (Stone, IAEA, INDC(NDS)-0833, 2021).", "The gradients are those of the magnetic state, whose order, uneven filling of the orbitals or slight distortion can give a site a gradient or an asymmetry that the structure's symmetry forbids. Where it makes a site's atoms differ, the largest is given. An NQR line leaves out the hyperfine field of that order, which would split it.", "The remaining notes are on the crystal's structure and ground state.", "In our tests on oxides, the gap in r²SCAN with a U missed measured ones by 0.5 eV on average, and was about as often too wide as too narrow.", "r²SCAN+U can choose the wrong magnetic order, or give one to a crystal that really has none."], "values": {"sites": {"Ba": {"Vzz_1e21_V_per_m2": 10.4, "asymmetry": 0.0, "isotope": "137Ba", "quadrupole_coupling_size_MHz": 59.4, "highest_NQR_line_MHz": 29.7}, "Mn": {"Vzz_1e21_V_per_m2": -1.94, "asymmetry": 0.0, "Vzz_axis": "along c", "isotope": "55Mn", "quadrupole_coupling_size_MHz": 15.5, "highest_NQR_line_MHz": 4.64}, "O": {"Vzz_1e21_V_per_m2": -7.03, "asymmetry": 0.0, "isotope": "17O", "quadrupole_coupling_size_MHz": 4.35, "highest_NQR_line_MHz": 1.31}}}, "structure": {"cell": {"a": 5.715, "c": 4.842}, "sites": [["Ba", "2c", "1/3", "2/3", 0.25], ["Mn", "2a", 0, 0, 0], ["O", "6h", 0.8517, 0.7034, 0.25]], "relaxed_in": "r²SCAN+U (U = 1.7 eV on Mn)", "starting_structure": "a measured one from the Crystallography Open Database"}, "ground_state": {"method": "r²SCAN+U", "program": "dft", "energy_above_hull_meV_per_atom": 0, "magnetic_order": "antiferromagnetic"}, "notes_on_the_results": {"notes": ["By Löwdin's projections, Mn's d orbitals hold 5.06 electrons, and dxy + dx²−y² − (dxz + dyz)/2 − dz² is −0.02, with z along the axis of Vzz. These counts move charge from anions to cations, so they compare only between sites with like neighbours, and to about 0.03 electron. A positive imbalance makes Vzz more positive, but uneven p orbitals, which aren't counted, often outweigh it."]}, "run_times": {"this_property": ["r²SCAN+U single point with electric field gradients (20 atoms, 144 k-points, spin-polarised): 13 s on 16 vCPUs (AMD EPYC).", "r²SCAN+U single point (20 atoms, 144 k-points, spin-polarised): 20 s on 16 vCPUs (AMD EPYC).", "Together these used 8.8 vCPU-minutes."]}}